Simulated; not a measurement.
{"formula": "Ga3AlN4", "space_group": "Pm", "property": "point defect", "of": {"defect": "Ga on Al's site"}, "method": {"name": "DD-RSH-CAM supercell at one k-point, with the atoms held where r²SCAN left them after a search in PBEsol, and corrected for its size", "program": "VASP 6.6.1, with our DFT code for the band gap and the permittivities, and pydefect 0.10.1 for the correction", "known_error": "This sort of defect wasn't checked systematically, but donors' levels deeper than 0.1 eV were 0.4 eV from measured ones on average, and anion vacancies' 0.2 eV."}, "notes": ["Charges from +2 to −2 were calculated, in a supercell of 64 atoms whose images lie 9.8 Å apart. There, at one mean-value k-point, away from Γ, VASP relaxed 15 defect structures with PBEsol, and then, with r²SCAN, the best at each charge that the defect held. A relaxation stops, often at its first step in the second functional, once it is predicted to gain under 4 meV more in the first or 8 meV in the second, and that gain is counted. One that runs out of steps may have up to 50 meV left. The size correction (after Kumagai and Oba) uses a static permittivity of 9.0 to 10.1 by axis.", "An electron that might trap itself beside it wasn't sought. Only the nearest neighbours are listed, so longer bonds may be left out.", "The remaining notes are on the crystal's structure and ground state.", "The gap in r²SCAN is typically 20 to 30% too narrow, by our tests."], "structure": {"cell": {"a": 5.139, "b": 3.163, "c": 5.477, "beta": 90.04}, "sites": [["Ga", "1a", 0, 0, 0], ["Ga", "1a", 0.4994, 0, 0.6653], ["Ga", "1b", 0.0001, 0.5, 0.4964], ["Al", "1b", 0.4987, 0.5, 0.1642], ["N", "1a", 0.3819, 0, 0.0055], ["N", "1a", 0.879, 0, 0.6653], ["N", "1b", 0.3798, 0.5, 0.4909], ["N", "1b", 0.8675, 0.5, 0.1642]], "relaxed_in": "r²SCAN", "starting_structure": "a calculated one from the Materials Project"}, "values": {"host_band_gap_eV": 4.25, "stable_charges": [0], "transition_levels": []}, "ground_state": {"method": "r²SCAN", "program": "our DFT code", "energy_above_hull_meV_per_atom": 4, "magnetic_order": "none"}, "notes_on_the_results": {"notes": ["VASP then ran DD-RSH-CAM on one of the defect's structures and on the perfect cell, with the atoms held. Those are the states that were stable in r²SCAN or might become so, and the hybrid hasn't tested any other charge. The valence-band top is the perfect cell's highest level, moved by r²SCAN's step from its k-point to the true top, and the gap of 4.3 eV is DD-RSH-CAM's by our DFT code. DD-RSH-CAM's share of exact exchange falls from 100% at short range to 20% at long range, which is the inverse of the crystal's electronic permittivity, and is half way between at 0.3 Å.", "The defect is neutral at every Fermi level, with no level found in the gap. No positive state was found to be stable in the gap. No negative state was found to be stable in the gap.", "Counting from the valence-band top, the study from r²SCAN's energies, in HSE06's gap of 3.7 eV, has no level in the gap.", "At a charge of 0, it has 4 N at 1.96 Å, where Al had 4 N at 1.90 Å.", "The remaining notes are on the crystal's structure and ground state.", "An estimate puts this formula's other structure higher. It rests on a stored DFT result in our DFT code's r²SCAN."]}, "run_times": {"this_property": ["Our DFT code, r²SCAN DFPT permittivity and Born charges with their ground state (8 atoms, 168 k-points, further k-points of its own for the field's response): 1.9 min on 4 vCPUs (AMD EPYC 7571).", "Our DFT code, RPA@r²SCAN dielectric matrix at one q-point with its ground state (8 atoms, 4 k-points, 799 empty bands, 150 eV screening cutoff): 26 s on 4 vCPUs (Intel Xeon).", "Our DFT code, DD-RSH-CAM single point (8 atoms, 108 k-points): 16 s on 16 vCPUs (AMD EPYC).", "Our DFT code, DD-RSH-CAM's screened stand-in single point with band energies (8 atoms, 108 k-points, bands at 1 k-point): 38 s on 16 vCPUs (AMD EPYC).", "Our DFT code, r²SCAN single point (8 atoms, 90 k-points): 5 s on 4 vCPUs (AMD EPYC 9R45).", "Our DFT code, HSE06 single point with band energies (8 atoms, 108 k-points, bands at 1 k-point): 26 s on 16 vCPUs (Intel Xeon).", "Our DFT code, r²SCAN single point with band energies (8 atoms, 216 k-points, bands at 4 k-points): 6 s on 4 vCPUs (AMD EPYC 9R45).", "Our DFT code, r²SCAN DFPT Γ-point phonons, permittivity and Born charges with their ground state (8 atoms, 168 k-points, further k-points of its own for the field's response): 50 s on 4 vCPUs (Intel Xeon Platinum 8488C).", "pydefect, finite-size charge corrections, 15 runs: 2 s each on 4 vCPUs (Intel Xeon), summing to 30 s.", "Its runs, timed or not, include those on the perfect crystal, and the semilocal search for the defect's structures."]}}